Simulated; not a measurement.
{"formula": "YSc2AgC", "space_group": "P4/mmm", "property": "optical response and colour of a metal", "method": {"name": "r²SCAN", "program": "dft", "known_error": "In our tests on 21 metals, its reflectance near 633 nm missed the measured one by 4 percentage points in the median, but by 19 to 28 in copper, TiN and AuAl₂, and in an earlier test by 38 in VN."}, "notes": ["The spectrum is that of independent particles, without local fields or spin–orbit coupling. The free electrons' damping isn't calculated, but taken as 0.1 eV. The transitions between bands are smeared by 0.1 eV, and their lifetimes, which would smooth peaks and dips, are left out.", "A reflectance is a flat surface's at normal incidence, and the colour is that of its mirror reflection in daylight. They and ε are means over polarisations. The film is free-standing and has that mean ε, and the sunlight is AM1.5G. The sphere is far smaller than the wavelength, and a value for a range is a mean over photon energy. The dip is the lowest clear local minimum from 390 to 750 nm, and its place is only rough.", "r²SCAN puts the filled d bands of Ag too high, so any transitions from them begin too low, in a true metal by some tenths of an eV.", "The lowest plasmon is taken as the first energy at which ε₁ rises through zero with an ε₂ under 2, or under 5 if that zero is sharp. The strongest peak of energy loss can lie far higher. Over 8 eV ε₁ often grazes zero, so the plasmon can be many eV wide, and another zero could have counted. Its energy hasn't been tested against measurement."], "structure": {"cell": {"a": 4.474, "c": 5.001}, "sites": [["Y", "1a", 0, 0, 0], ["Sc", "2e", 0, 0.5, 0.5], ["Ag", "1c", 0.5, 0.5, 0], ["C", "1b", 0, 0, 0.5]], "relaxed_in": "r²SCAN", "starting_structure": "a calculated one from the Alexandria database"}, "values": {"unscreened_plasma_energy_of_free_electrons_eV": 2.86, "least_unscreened_plasma_energy_over_polarisations_eV": 1.89, "polarisation_of_plasmon_and_onset": "across c", "lowest_plasmon_eV": 12.7, "interband_onset_eV": null, "reflectance_percent": {"450 nm": 46, "550 nm": 43, "633 nm": 43, "650 nm": 42}, "permittivity_at_633_nm": {"ε1": 6.6, "ε2": 14}, "dip_in_reflectance": {"wavelength_nm": 660, "reflectance_percent": 42}, "interband_ε2": {"0.5 eV": 27, "0.75 eV": 16, "1 eV": 12, "1.25 eV": 12, "1.5 eV": 14, "2 eV": 15, "3 eV": 11, "5 eV": 8.3}, "colour_CIELAB": {"L*": 72, "a*": 1, "b*": -3, "C*": 3}, "sunlight_absorbed_by_an_opaque_piece_percent": 54, "daylight_through_a_10_nm_film_percent": 30, "width_of_hyperbolic_range_eV": 0.0, "absorption_of_a_small_sphere_in_water_um2_per_um3": {"400 to 700 nm": 16, "700 to 1350 nm": 7.0}, "mean_interband_ε2_from_800_to_2500_nm": 15}, "ground_state": {"method": "r²SCAN", "program": "dft", "energy_above_hull_meV_per_atom": 57, "magnetic_order": "none"}, "notes_on_the_results": {"notes": ["The free electrons' plasma energy is 2.86 eV (3.2 across c and 1.9 along c). The plasmon is given for light polarised across c, where the crystal conducts best. That polarisation's ε₁ first rises through zero at 1.13 eV, but with an ε₂ of 13 that is too damped to count as a plasmon. The lowest zero that is sharp, or has little loss, is the plasmon at 12.70 eV. By axis, the lowest plasmons are: none under 8 eV (a zero at 1.13 eV is too damped) across c and 4.48 eV (a zero at 0.38 eV is too damped) along c.", "Up to 8 eV, the mean ε₂ of the transitions between bands has local peaks of 16 at 2.5 eV, 8.3 at 5.0 eV and 6.3 at 5.9 eV. For light polarised across c, the ε₂ of the transitions between bands is already over 1 at 0.3 eV, the lowest energy that is looked at, so no onset is given. A clear window, in which it stays under 1 just above the plasmon, is looked for only where the plasmon lies under 5 eV.", "At 633 nm, depending on the polarisation, it reflects 42% across c and 45% along c, a contrast of 3 points.", "Between 0.5 and 5 eV, a small sphere of it in water absorbs with its most prominent peak at 4.27 eV, where its cross-section for each volume is 64 μm² per μm³ and ε is −2.3 + 4.5i for the polarisation that absorbs most. The sphere's plasmon needs ε₁ near −3.5 and a small ε₂.", "From 2.77 eV to 3.78 eV, ε₁ is negative for one polarisation and positive for another, and that is the widest of several such stretches. But to count as hyperbolic it has to be larger in size than ε₂ in both, and no such range is 0.05 eV wide. Within that stretch it comes nearest at 3.54 eV, where ε is −2.7 + 7.3i across c and 4.0 + 11i along c."]}, "run_times": {"this_property": ["r²SCAN single point with independent-particle optics (5 atoms, 588 k-points, 294-point k-mesh for the optics, 74 bands, k·p interpolation between the k-points): 30 s on 4 vCPUs (AMD EPYC)."]}}